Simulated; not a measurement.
{"material": "amorphous Si₀.₆Hf₀.₄O₂ on GaN", "family": "amorphous insulators on GaN and silicon carbide", "design": {"channel": "GaN", "host": "Si", "guest": "Hf", "share": 0.4, "nitrogen": 0}, "what": "one cell of amorphous Si₀.₆Hf₀.₄O₂", "formula": "Hf14O70Si21", "method": "Quenched from the melt with the learned potential PET-MAD, which also gave the vibrations, and relaxed with its cell in r²SCAN (our DFT code). The gap with vibrations is from one snapshot, so its difference from the gap at rest is noisy. A gap is at Γ. It passes over one filled level for every 20 anions, and up to as many empty ones that are spread over fewer than ten atoms. The optical permittivity is from r²SCAN in VASP.", "check_against_measurements": {"summary": "Barriers for holes were compared with 18 photoemission values from three groups, mostly of simple oxides on GaN. A change of insulator within one group's values was 0.63 eV off, against 1.03 eV for predicting no change, but among the metal oxides alone it was hardly better than predicting no change. Barriers for electrons failed the same check (1.6 eV off, no better than no change), and oxynitrides, the interface's own dipole and the other properties are unchecked.", "properties": {"barrier for holes": {"bar": "missed, with an error in a change of 0.63 eV, where 0.5 was allowed and predicting no change gives 1.03", "least_change_taken_as_resolved": "0.65 eV"}}, "failed": {"barrier for electrons": "an error in a change of 1.63 eV, against a bar of 0.50 and 1.60 for predicting no change"}}, "known_limit": "Against 12 measured cases on GaN and SiC, ten of this method's conduction edges were within about 0.8 eV, as often high as low. MgO's was about 3 eV too low, and that of an oxide of Al and Ti 1.5 eV too high. So a change in the barrier for electrons between insulators was no better than predicting none.", "caveats": ["By our own rule, a cell is partly crystallised if its cations' strongest Bragg peak is over half a perfect crystal's. Glassy ones have 0.15 to 0.4 of it, and some lie between.", "The hybrid's gaps of these glasses can miss those of real films by about 2 eV either way. Silica's is 9.9 eV against a measured 8.9 (Afanas'ev and Stesmans, 2000), and MgO's barriers on GaN are 2.3 eV for holes and 0.1 for electrons, against a measured 1.2 and 2.8 (Supardan and colleagues, 2019)."], "quench_ps": 13.8, "partly_crystallised": false, "density_g_cm3": 4.181, "optical_permittivity_zz": 2.547, "gap_ev": {"r2scan": 4.886, "hse06": 6.002, "dielectric_dependent_pbe0": 8.16, "dielectric_dependent_pbe0_with_vibrations": 7.503}, "cations": {"Hf": {"anions_around": 5.214, "median_bond_angstrom": 2.019}, "Si": {"anions_around": 4.0, "median_bond_angstrom": 1.622}}, "largest_force_left_ev_angstrom": 0.033, "structure_from_learned_potential": {"lattice_angstrom": [[11.819, 0.0, 0.0], [0.0, 11.819, 0.0], [0.0, 0.0, 11.819]], "sites_fractional": [["O", 0.1886, 0.1945, 0.0683], ["Hf", 0.5766, 0.8851, 0.4629], ["Si", 0.0656, 0.5148, 0.826], ["O", 0.3255, 0.4731, 0.7073], ["Hf", 0.641, 0.5967, 0.6219], ["O", 0.8568, 0.1583, 0.5878], ["O", 0.6915, 0.7476, 0.5221], ["Hf", 0.7637, 0.4162, 0.3664], ["O", 0.4967, 0.8227, 0.8223], ["O", 0.6446, 0.2109, 0.671], ["Si", 0.3288, 0.5794, 0.6208], ["O", 0.3499, 0.9617, 0.7552], ["O", 0.6187, 0.1029, 0.9578], ["Si", 0.2675, 0.934, 0.8606], ["O", 0.2805, 0.6951, 0.6757], ["O", 0.7118, 0.865, 0.8609], ["O", 0.0093, 0.2481, 0.9464], ["O", 0.5734, 0.4595, 0.6848], ["O", 0.8306, 0.6697, 0.3371], ["Si", 0.6139, 0.7674, 0.8673], ["O", 0.3687, 0.7627, 0.1586], ["O", 0.5739, 0.3612, 0.3191], ["Si", 0.5121, 0.2108, 0.6206], ["O", 0.6361, 0.5449, 0.445], ["O", 0.2482, 0.5447, 0.5106], ["O", 0.5702, 0.0133, 0.7366], ["O", 0.8792, 0.8526, 0.4531], ["Si", 0.3942, 0.092, 0.4376], ["O", 0.7278, 0.4348, 0.8664], ["O", 0.1638, 0.4276, 0.3333], ["O", 0.6824, 0.8392, 0.3338], ["Si", 0.5244, 0.1998, 0.9845], ["Si", 0.209, 0.6047, 0.028], ["Si", 0.8222, 0.461, 0.7722], ["O", 0.1806, 0.8344, 0.8244], ["O", 0.0679, 0.3711, 0.1344], ["O", 0.7928, 0.5405, 0.6668], ["O", 0.6272, 0.6544, 0.7886], ["Si", 0.2663, 0.8308, 0.0864], ["O", 0.2353, 0.9169, 0.1865], ["Si", 0.2668, 0.1659, 0.9589], ["O", 0.325, 0.8859, 0.9765], ["O", 0.8457, 0.3278, 0.7171], ["O", 0.4809, 0.0977, 0.5433], ["O", 0.8669, 0.0752, 0.3218], ["O", 0.7391, 0.3339, 0.5119], ["Si", 0.0614, 0.2474, 0.0748], ["Hf", 0.5666, 0.4459, 0.8473], ["O", 0.4846, 0.8578, 0.6008], ["O", 0.0274, 0.0082, 0.5057], ["Si", 0.4728, 0.3166, 0.3962], ["Hf", 0.9713, 0.2184, 0.7886], ["O", 0.9046, 0.4857, 0.4214], ["O", 0.2109, 0.0535, 0.8976], ["Si", 0.9329, 0.1905, 0.2855], ["Si", 0.1103, 0.4727, 0.2141], ["O", 0.2189, 0.3186, 0.5248], ["Hf", 0.2523, 0.3189, 0.7154], ["O", 0.8546, 0.1033, 0.813], ["O", 0.2119, 0.5395, 0.1495], ["Si", 0.7653, 0.2569, 0.616], ["Si", 0.7731, 0.771, 0.4077], ["O", 0.9306, 0.4998, 0.8432], ["O", 0.2126, 0.8316, 0.413], ["O", 0.5125, 0.3091, 0.5237], ["Si", 0.2433, 0.4258, 0.4423], ["Hf", 0.0602, 0.8325, 0.4783], ["O", 0.5601, 0.2655, 0.0983], ["O", 0.1028, 0.1912, 0.6787], ["Hf", 0.5908, 0.4197, 0.155], ["O", 0.8429, 0.2899, 0.2939], ["O", 0.0884, 0.6323, 0.7609], ["Si", 0.1607, 0.7416, 0.7255], ["Hf", 0.8491, 0.0267, 0.4752], ["O", 0.2571, 0.2699, 0.8725], ["Hf", 0.7012, 0.0303, 0.8367], ["Hf", 0.1184, 0.1533, 0.5089], ["Hf", 0.3344, 0.853, 0.3119], ["O", 0.4121, 0.2015, 0.3555], ["O", 0.1716, 0.7365, 0.0526], ["O", 0.2629, 0.0802, 0.4675], ["O", 0.0868, 0.8083, 0.6342], ["Hf", 0.4872, 0.5839, 0.3911], ["O", 0.5407, 0.5025, 0.0103], ["O", 0.1253, 0.5332, 0.9482], ["Si", 0.4755, 0.9148, 0.7236], ["O", 0.6895, 0.9968, 0.5063], ["O", 0.5901, 0.7334, 0.9978], ["O", 0.9837, 0.1725, 0.1589], ["O", 0.3366, 0.611, 0.9789], ["Hf", 0.4708, 0.6483, 0.071], ["O", 0.0089, 0.5603, 0.2404], ["O", 0.3977, 0.1439, 0.9948], ["O", 0.4953, 0.5595, 0.2186], ["O", 0.3793, 0.4242, 0.3926], ["O", 0.7335, 0.4686, 0.2047], ["O", 0.4527, 0.6043, 0.5642], ["O", 0.0315, 0.6765, 0.4292], ["Si", 0.9478, 0.5974, 0.3588], ["O", 0.524, 0.2924, 0.8826], ["O", 0.4392, 0.9768, 0.3726], ["O", 0.0354, 0.2092, 0.3783], ["O", 0.4013, 0.2342, 0.6943], ["O", 0.0999, 0.4005, 0.7596], ["O", 0.4606, 0.7491, 0.3755]]}, "structure_after_r2scan": {"lattice_angstrom": [[11.56, -0.239, 0.018], [-0.239, 12.115, -0.25], [0.018, -0.25, 11.944]], "sites_fractional": [["O", 0.1821, 0.1965, 0.0623], ["Hf", 0.5746, 0.8759, 0.4684], ["Si", 0.0642, 0.5125, 0.8297], ["O", 0.3084, 0.4765, 0.7009], ["Hf", 0.6403, 0.5999, 0.6273], ["O", 0.8577, 0.1609, 0.577], ["O", 0.6865, 0.7441, 0.5128], ["Hf", 0.7658, 0.4121, 0.3672], ["O", 0.504, 0.8297, 0.8271], ["O", 0.6442, 0.2261, 0.6671], ["Si", 0.325, 0.5785, 0.6189], ["O", 0.3532, 0.9617, 0.7671], ["O", 0.6178, 0.1055, 0.9738], ["Si", 0.2628, 0.9318, 0.8659], ["O", 0.2801, 0.6944, 0.6712], ["O", 0.7216, 0.8849, 0.8826], ["O", 0.0013, 0.2515, 0.9488], ["O", 0.5527, 0.4905, 0.7161], ["O", 0.8286, 0.673, 0.3268], ["Si", 0.6275, 0.7821, 0.8634], ["O", 0.3854, 0.7669, 0.1509], ["O", 0.5759, 0.3594, 0.3173], ["Si", 0.5121, 0.2247, 0.6156], ["O", 0.6352, 0.5402, 0.4463], ["O", 0.2492, 0.5422, 0.5038], ["O", 0.5791, 0.0171, 0.7453], ["O", 0.8784, 0.8535, 0.4491], ["Si", 0.399, 0.0905, 0.4376], ["O", 0.7238, 0.4232, 0.8608], ["O", 0.1586, 0.4266, 0.331], ["O", 0.679, 0.8365, 0.3319], ["Si", 0.5182, 0.1953, 0.9876], ["Si", 0.2155, 0.5975, 0.0322], ["Si", 0.8193, 0.4561, 0.7692], ["O", 0.1793, 0.8278, 0.8245], ["O", 0.0644, 0.3685, 0.1345], ["O", 0.7846, 0.5263, 0.6659], ["O", 0.6632, 0.7009, 0.7601], ["Si", 0.2748, 0.8259, 0.0879], ["O", 0.2365, 0.9009, 0.1944], ["Si", 0.2571, 0.1621, 0.952], ["O", 0.3195, 0.8921, 0.9816], ["O", 0.8523, 0.3289, 0.7125], ["O", 0.4827, 0.1082, 0.5451], ["O", 0.8563, 0.0751, 0.32], ["O", 0.7469, 0.3337, 0.5099], ["Si", 0.0543, 0.2465, 0.0743], ["Hf", 0.5589, 0.4268, 0.8597], ["O", 0.4835, 0.8635, 0.6079], ["O", 0.027, 0.0075, 0.5084], ["Si", 0.4728, 0.3153, 0.3945], ["Hf", 0.977, 0.2294, 0.7883], ["O", 0.9006, 0.5017, 0.4206], ["O", 0.1983, 0.0461, 0.8968], ["Si", 0.9299, 0.1858, 0.2844], ["Si", 0.1082, 0.4708, 0.2139], ["O", 0.2135, 0.3207, 0.5205], ["Hf", 0.2464, 0.3192, 0.712], ["O", 0.854, 0.1167, 0.8058], ["O", 0.2142, 0.5372, 0.1519], ["Si", 0.7708, 0.2585, 0.61], ["Si", 0.7702, 0.77, 0.4005], ["O", 0.9254, 0.5048, 0.844], ["O", 0.2162, 0.8444, 0.4243], ["O", 0.5132, 0.3186, 0.5215], ["Si", 0.2396, 0.4224, 0.4384], ["Hf", 0.0591, 0.8352, 0.4859], ["O", 0.5455, 0.2735, 0.0972], ["O", 0.1056, 0.196, 0.6733], ["Hf", 0.5916, 0.4216, 0.159], ["O", 0.8498, 0.2892, 0.2996], ["O", 0.0934, 0.6225, 0.7629], ["Si", 0.1582, 0.7349, 0.7247], ["Hf", 0.848, 0.0242, 0.4703], ["O", 0.2494, 0.2588, 0.8636], ["Hf", 0.7055, 0.0396, 0.8513], ["Hf", 0.1183, 0.1528, 0.5047], ["Hf", 0.3359, 0.8464, 0.3166], ["O", 0.42, 0.1946, 0.3556], ["O", 0.1817, 0.7261, 0.0527], ["O", 0.2643, 0.0843, 0.4678], ["O", 0.0787, 0.7926, 0.6364], ["Hf", 0.4873, 0.5812, 0.3932], ["O", 0.5495, 0.4983, 0.014], ["O", 0.1276, 0.5283, 0.9498], ["Si", 0.4801, 0.9182, 0.7325], ["O", 0.688, 0.9912, 0.511], ["O", 0.5999, 0.7222, 0.9805], ["O", 0.9757, 0.1705, 0.1558], ["O", 0.3475, 0.5998, 0.9856], ["Hf", 0.4857, 0.6467, 0.0724], ["O", 0.007, 0.5564, 0.2365], ["O", 0.3878, 0.1391, 0.9911], ["O", 0.5042, 0.5625, 0.2207], ["O", 0.3779, 0.4168, 0.3878], ["O", 0.7424, 0.4602, 0.2061], ["O", 0.4541, 0.6022, 0.5654], ["O", 0.0351, 0.688, 0.4149], ["Si", 0.9455, 0.6047, 0.3504], ["O", 0.5221, 0.2724, 0.8796], ["O", 0.4409, 0.9725, 0.3792], ["O", 0.0394, 0.1984, 0.3723], ["O", 0.4007, 0.2518, 0.6893], ["O", 0.0903, 0.3937, 0.7684], ["O", 0.4531, 0.7417, 0.3802]]}, "run_times": ["r²SCAN and HSE06 on the channel's crystal in our DFT code (4 atoms): 11 s on 16 vCPUs (Intel Xeon).", "melt, quench and vibrations of the glass with PET-MAD, 6 runs (105 atoms): 2,410 to 2,754 s each on 4 vCPUs (AMD EPYC).", "r²SCAN relaxation of the glass in our DFT code, 6 runs (105 atoms): 123 to 707 s each on 16 vCPUs (AMD EPYC, Intel Xeon).", "levels of the glass in our DFT code, once with HSE06 and twice with dielectric-dependent PBE0, 6 runs (105 atoms): 325 to 522 s each on 16 vCPUs (AMD EPYC).", "melt and quench of the insulator on the channel with PET-MAD, 10 runs (291 atoms): 1,073 to 6,388 s each on 16 vCPUs (AMD EPYC, Intel Xeon).", "r²SCAN relaxation of the stack in our DFT code, 10 runs (381 atoms): 471 to 1,426 s each on 16 vCPUs (AMD EPYC, Intel Xeon)."]}